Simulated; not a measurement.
{"formula": "Y4GeAs2Se", "space_group": "P2/m", "property": "optical response and colour of a metal", "method": {"name": "r²SCAN", "program": "dft", "known_error": "In our tests on 21 metals, its reflectance near 633 nm missed the measured one by 4 percentage points in the median, but by 19 to 28 in copper, TiN and AuAl₂, and in an earlier test by 38 in VN."}, "notes": ["The spectrum is that of independent particles, without local fields or spin–orbit coupling. The free electrons' damping isn't calculated, but taken as 0.1 eV. The transitions between bands are smeared by 0.1 eV, and their lifetimes, which would smooth peaks and dips, are left out.", "A reflectance is a flat surface's at normal incidence, and the colour is that of its mirror reflection in daylight. They and ε are means over polarisations. The film is free-standing and has that mean ε, and the sunlight is AM1.5G. The sphere is far smaller than the wavelength, and a value for a range is a mean over photon energy.", "The lowest plasmon is taken as the first energy at which ε₁ rises through zero with an ε₂ under 2, or under 5 if that zero is sharp. The strongest peak of energy loss can lie far higher. Over 8 eV ε₁ often grazes zero, so the plasmon can be many eV wide, and another zero could have counted. Its energy hasn't been tested against measurement."], "values": {"unscreened_plasma_energy_of_free_electrons_eV": 1.98, "least_unscreened_plasma_energy_over_polarisations_eV": 1.77, "polarisation_of_plasmon_and_onset": "in the direction in which the crystal conducts best", "lowest_plasmon_eV": 16.23, "interband_onset_eV": null, "reflectance_percent": {"450 nm": 34, "550 nm": 35, "633 nm": 34, "650 nm": 34}, "permittivity_at_633_nm": {"ε1": 7.5, "ε2": 9.0}, "interband_ε2": {"0.5 eV": 19, "0.75 eV": 16, "1 eV": 12, "1.25 eV": 11, "1.5 eV": 9.8, "2 eV": 9.1, "3 eV": 8.9, "5 eV": 9.2}, "colour_CIELAB": {"L*": 66, "a*": 0, "b*": 1, "C*": 1}, "sunlight_absorbed_by_an_opaque_piece_percent": 63, "daylight_through_a_10_nm_film_percent": 42, "width_of_hyperbolic_range_eV": 0.0, "absorption_of_a_small_sphere_in_water_um2_per_um3": {"400 to 700 nm": 13, "700 to 1350 nm": 7.1}, "mean_interband_ε2_from_800_to_2500_nm": 13}, "structure": {"cell": {"a": 7.139, "b": 4.112, "c": 7.153, "beta": 109.23}, "sites": [["Y", "2m", 0.2556, 0, 0.7599], ["Y", "2n", 0.2512, 0.5, 0.2463], ["Ge", "1a", 0, 0, 0], ["As", "1e", 0.5, 0.5, 0], ["As", "1g", 0.5, 0, 0.5], ["Se", "1f", 0, 0.5, 0.5]], "relaxed_in": "r²SCAN", "starting_structure": "a calculated one from the Alexandria database"}, "ground_state": {"method": "r²SCAN", "program": "dft", "energy_above_hull_meV_per_atom": 12, "magnetic_order": "none"}, "notes_on_the_results": {"notes": ["The free electrons' plasma energy is 1.98 eV (2.1 at 32° from a, 2.0 along b and 1.8 at 51° from c). The plasmon is given for light polarised in the direction in which the crystal conducts best. That polarisation's ε₁ first rises through zero at 0.44 eV, but with an ε₂ of 11 that is too damped to count as a plasmon. The lowest zero that is sharp, or has little loss, is the plasmon at 16.23 eV.", "For light polarised in the direction in which the crystal conducts best, the ε₂ of the transitions between bands is already over 1 at 0.3 eV, the lowest energy that is looked at, so no onset is given. A clear window, in which it stays under 1 just above the plasmon, is looked for only where the plasmon lies under 5 eV.", "The absorption of a small sphere of it in water has no strong, clear peak between 0.5 and 5 eV, but rises to 41 μm² per μm³ by 5 eV. The sphere's plasmon needs ε₁ near −3.5 and a small ε₂.", "From 5.39 eV to 6.31 eV, ε₁ is negative for one polarisation and positive for another, and that is the widest of several such stretches. But to count as hyperbolic it has to be larger in size than ε₂ in both, and no such range is 0.05 eV wide. Within that stretch it comes nearest at 5.53 eV, where ε is −0.66 + 8.3i at 22° from a and 0.75 + 9.0i along b."]}, "run_times": {"this_property": ["r²SCAN single point with independent-particle optics (8 atoms, 288 k-points, 72-point k-mesh for the optics, 130 bands, k·p interpolation between the k-points): 62 s on 4 vCPUs (AMD EPYC)."]}}